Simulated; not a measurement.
{"formula": "Rb3SrNp2O9", "space_group": "P3m1", "property": "relaxed structure and formation energy", "method": {"name": "r²SCAN+U (U = 1 eV on Np)", "program": "dft", "known_error": "On 18 oxides and halides of Np and Pu in our tests, each left out of the fit of its elements' energies, it missed measured formation enthalpies by 0.04 eV per atom on average, but, partly against estimated enthalpies, it put some halides 0.05 to 0.27 too low."}, "notes": ["A learned potential took the relaxation's first steps, and DFT finished it. No distortion of lower symmetry was looked for, except any that an order of spins or orbitals brings, so the crystal may be unstable against one.", "The values with spin–orbit coupling rest on a further run, with no atom moved and the spins started along c. All the others leave it out.", "The hull is built from a list of measured and predicted phases of these elements, in the same method. Most of those were relaxed by a learned potential and then loosely by DFT, which in a few left the potential's cell as it was.", "The energies of the metals with a U, and of O₂, F₂ and Cl₂, each have a shift that is fitted to measured formation enthalpies.", "A label such as Rb1 counts that element's sites, in the structure's order.", "The formation energy is relative to bcc Rb, fcc Sr (ferromagnetic in r²SCAN, unlike the real metal; the moments lower that metal by about 8 meV per Sr atom), Np's fitted energy and O₂'s fitted energy.", "Our list of phases has no other structure of this formula, so none was compared.", "The moments on neptunium are the spins alone, without the orbital moment, which opposes the spin and is usually as large or larger. The real moments on neptunium, and their order, may be quite different, or they may vanish.", "Neptunium has no stable isotope, so this crystal is radioactive.", "The formation energy isn't corrected for spin–orbit coupling.", "In our tests on NpO₂ and PuO₂, the gap in r²SCAN+U was 0.9 to 1.4 eV too narrow (against the measured gaps in McCleskey et al., J. Appl. Phys. 113, 013515, 2013).", "With spin–orbit coupling a gap in r²SCAN+U is usually too narrow, so it needn't be nearer the real one than the gap without.", "r²SCAN+U can choose the wrong magnetic order, or give one to a crystal that really has none.", "With a U, an order of the f orbitals can distort a crystal far more than it really does."], "caution": "Some of these results are doubtful; see the notes after them.", "values": {"formation_energy_eV_per_atom": -2.672, "energy_above_hull_meV_per_atom": 60, "band_gap_eV": 1.49, "gap_is_direct": false, "least_direct_gap_eV": 1.51, "density_g_per_cm3": 6.29, "volume_Å3_per_atom": 16.92, "magnetic_order": "ferromagnetic", "kind_of_order_is_decided_in_this_method": false, "net_moment_μB_per_formula_unit": 1.0, "band_gap_with_spin_orbit_eV": 1.01, "dimensions_of_bonding": 3, "is_polar": true, "nearest_neighbours_Å": {"Np–O": 1.96, "Sr–O": 2.45, "Rb–O": 3.04}, "neighbours": {"Rb1": "12 O (3 at 3.04, 3 at 3.07 and 6 at 3.10 Å) [RbO₁₂ cuboctahedron]", "Rb2 and Rb3": "12 O at 3.11 to 3.18 Å [RbO₁₂ cuboctahedron]", "Sr": "6 O (3 at 2.45 and 3 at 2.49 Å) [SrO₆ octahedron]", "Np1": "6 O (3 at 1.96 and 3 at 2.09 Å) [NpO₆ octahedron]", "Np2": "6 O (3 at 1.97 and 3 at 2.22 Å) [NpO₆ octahedron, uneven bonds]", "O1 and O3": "1 Np at 1.96 to 1.97 Å, 1 Sr at 2.45 to 2.49 Å and 4 Rb at 3.04 to 3.15 Å", "O2": "2 Np at 2.09 and 2.22 Å (180° apart) and 4 Rb (2 at 3.10, 1 at 3.14 and 1 at 3.18 Å)"}, "shortest_distances_of_other_pairs_Å": {"Rb–Np": 3.77, "Rb–Sr": 3.78}, "lowest_mixture_of_other_formulas": [{"formula": "Rb4SrNp3O12", "space_group": "Im-3m", "share_of_atoms": 0.444, "formation_energy_eV_per_atom": -2.833, "structure_is_from": "Alexandria"}, {"formula": "Rb2NpO4", "space_group": "I4/mmm", "share_of_atoms": 0.311, "formation_energy_eV_per_atom": -2.655, "structure_is_from": "the Materials Project"}, {"formula": "Sr2NpO5", "space_group": "P2_1/c", "share_of_atoms": 0.178, "formation_energy_eV_per_atom": -3.256, "structure_is_by_analogy": true}, {"formula": "RbO2", "space_group": "I4/mmm", "share_of_atoms": 0.067, "formation_energy_eV_per_atom": -1.022, "structure_is_from": "the Materials Project"}], "energy_above_that_mixture_meV_per_atom": 60}, "structure": {"cell": {"a": 6.197, "c": 7.633}, "sites": [["Rb", "1a", 0, 0, 0], ["Rb", "1b", "1/3", "2/3", 0.3372], ["Rb", "1c", "2/3", "1/3", 0.6547], ["Sr", "1a", 0, 0, 0.4954], ["Np", "1b", "1/3", "2/3", 0.8413], ["Np", "1c", "2/3", "1/3", 0.1568], ["O", "3d", 0.1846, 0.8154, 0.6929], ["O", "3d", 0.4953, 0.5047, 0.9944], ["O", "3d", 0.8169, 0.1831, 0.3043]], "relaxed_in": "r²SCAN+U (U = 1 eV on Np)", "before_relaxation": {"source": "a calculated one from the Alexandria database", "space_group": "P-3m1", "cell": {"a": 6.256, "c": 7.704}, "sites": [["Rb", "1a", 0, 0, 0], ["Rb", "2d", "1/3", "2/3", 0.3401], ["Sr", "1b", 0, 0, 0.5], ["Np", "2d", "1/3", "2/3", 0.8436], ["O", "3e", 0.5, 0, 0], ["O", "6i", 0.1842, 0.8158, 0.6951]]}}, "notes_on_the_results": {"notes": ["The lowest orders that were compared lie within 1 meV per magnetic atom of each other, so in this method the crystal would order only below about 10 K, if at all, unless other pairs of spins couple more strongly.", "The crystal's relaxation began in space group P-3m1 with 15 atoms in the primitive cell, and didn't keep that symmetry.", "Through its 6 O, Sr shares corners with 6 Np. Through its 6 O, each Np shares corners with 3 Sr and 3 Np (Np–O–Np 180°). That count leaves out Rb.", "The magnetic order is undecided, since the lowest states are too close to rank with confidence.", "Occupations of the f shells' natural orbitals, out of 1 for each spin, with U = 1 eV on Np: Np1, majority 0.40, 0.39 × 2, 0.22, 0.21 × 2, 0.00 and minority 0.38, 0.37 × 2, 0.22, 0.21 × 2, 0.00; Np2, majority 1.00, 0.37, 0.34 × 2, 0.16, 0.14 × 2 and minority 0.26, 0.24 × 2, 0.15, 0.13 × 2, 0.00. These 5f orbitals are found without spin–orbit coupling, which would mix them, so the real states are combinations of them.", "The electrons with a U may settle in several states, and this is the lowest that a search found in this cell. The orbitals with a U have less symmetry than the starting structure, and the atoms were free to follow.", "The band gap is indirect, from K to A. Both edges of the gap belong to the minority spin. The least direct gap within one spin lies at K."]}, "run_times": {"relaxation_and_ground_state": ["The learned potential PET-OMat, first guess at the structure, which DFT may not use (15 atoms): 8 s on 4 vCPUs (AMD EPYC).", "r²SCAN+U single point, 13 runs: from 15 s (15 atoms, 36 k-points, light settings) to 1.7 min (15 atoms, 36 k-points, spin-polarised) on 4 vCPUs (Intel Xeon), summing to 13 min.", "r²SCAN+U single point, 4 runs (spin-polarised): from 26 s (15 atoms, 36 k-points) to 3.3 min (30 atoms, 72 k-points) on 16 vCPUs (Intel Xeon), summing to 5.1 min.", "r²SCAN+U search for the lowest filling of the orbitals, 3 runs (15 atoms, 18 k-points, spin-polarised, light settings): 53 s to 9.3 min each on 4 vCPUs (Intel Xeon), summing to 15 min.", "r²SCAN+U relaxation, 2 runs (15 atoms, 36 k-points, spin-polarised): 22 s (2 steps) and 68 s (7 steps) on 16 vCPUs (Intel Xeon).", "r²SCAN+U single point with band energies, 2 runs (15 atoms, 144 k-points, spin-polarised): 16 s (bands at 26 k-points) and 62 s (bands at 39 k-points) on 16 vCPUs.", "r²SCAN+U single point with band energies (15 atoms, 36 k-points, bands at 12 k-points, spin-polarised): 81 s on 4 vCPUs (Intel Xeon).", "r²SCAN+U+SOC single point with band energies, 2 runs (15 atoms, 36 k-points): 48 s (bands at 12 k-points) and 2.0 min (with a search for the band edges over many further k-points) on 16 vCPUs.", "Together these used 4.8 vCPU-hours."]}}